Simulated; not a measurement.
{"formula": "LuNiSi3", "space_group": "Cmmm", "property": "relaxed structure and ground state", "method": {"name": "LDA", "program": "dft", "in_general": "The crystal is relaxed with density functional theory in a plane-wave PAW code, using LDA, the local density approximation, with spin. DFT starts from a learned potential's guess (PET-MAD or PET-OMat) where that lies near the starting structure, and from the starting structure too where the guess goes far. A few collinear magnetic orders are tried wherever a moment survives, and the relaxation keeps the starting symmetry unless such an order lowers it. All this is at 0 K, for perfectly ordered crystals, without zero-point energy, spin–orbit coupling, a Hubbard U or long-range dispersion forces.", "caveats": ["Its PAW files were made for PBE, and in tests two programs' LDA formation energies typically differed by 0.01 eV per atom, and by 0.02 in oxides."]}, "values": {"volume_Å3_per_atom": 15.01, "density_g_per_cm3": 7.03, "formation_energy_eV_per_atom": -0.756, "band_gap_eV": 0.0, "magnetic_order": "none"}, "structure": {"cell": {"a": 3.829, "b": 20.533, "c": 3.819}, "sites": [["Lu", "4i", 0, 0.1696, 0], ["Ni", "4j", 0, 0.3883, 0.5], ["Si", "4i", 0, 0.4431, 0], ["Si", "4j", 0, 0.057, 0.5], ["Si", "4j", 0, 0.2821, 0.5]], "relaxed_in": "LDA", "starting_structure": "a calculated one, made by putting other elements into a structure from the Materials Project or the Crystallography Open Database and relaxing it with the learned potential PET-OMat", "before_relaxation": {"space_group": "Cmmm", "cell": {"a": 3.9, "b": 20.85, "c": 3.896}, "sites": [["Lu", "4i", 0, 0.1686, 0], ["Ni", "4j", 0, 0.3879, 0.5], ["Si", "4i", 0, 0.4437, 0], ["Si", "4j", 0, 0.0565, 0.5], ["Si", "4j", 0, 0.2814, 0.5]]}}, "notes_on_the_results": {"notes": ["Relaxed LuNiSi₃: space group Cmmm, 10 atoms in the primitive cell, 15.01 Å³ per atom, 7.03 g/cm³", "Neighbours: Lu has 10 Si (4 at 2.88 and 6 at 3.00 Å) and 4 Ni at 2.95 Å. Ni has 5 Si (1 at 2.18 and 4 at 2.22 Å) and 4 Lu at 2.95 Å. Si1 has 2 Ni at 2.22 Å, 1 Si at 2.34 Å and 2 Lu at 3.00 Å [4 more Si at 2.70 Å]. Si2 has 2 Ni at 2.22 Å, 1 Si at 2.34 Å and 2 Lu at 3.00 Å [4 more Si at 2.70 Å]. Si3 has 1 Ni at 2.18 Å, 2 Si at 2.32 Å and 6 Lu (4 at 2.88 and 2 at 3.00 Å). The shortest Lu–Lu distance is 3.82 Å and Ni–Ni 3.82 Å.", "Formation energy: −0.756 eV per atom, from hcp Lu (space group P6_3/mmc), ferromagnetic fcc Ni (space group Fm-3m) and Si (space group Fd-3m).", "Magnetism: no moments. No lower state came from starting with parallel spins.", "Band gap (LDA): none, so it is a metal. The density of states at the Fermi level, averaged over about 0.1 eV, is 0.22 per eV per atom."]}, "run_times": {"this_calculation": ["The learned potential PET-OMat, first guess at the structure, which DFT may not use (10 atoms): 8 s on 4 vCPUs (AMD EPYC).", "LDA single point, 5 runs (10 atoms): from 9 s (60 k-points, spin-polarised) to 27 s (640 k-points) on 4 vCPUs (Intel Xeon), summing to 77 s.", "LDA relaxation (10 atoms, 240 k-points, 5 steps): 29 s on 4 vCPUs (Intel Xeon).", "LDA relaxation (10 atoms, 640 k-points, 4 steps): 11 s on 16 vCPUs (AMD EPYC).", "LDA single point with band energies (10 atoms, 280 k-points, bands at 280 k-points): 9 s on 16 vCPUs (AMD EPYC).", "Together these used 13 vCPU-minutes."]}}